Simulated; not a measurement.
{"formula": "FeCuP6", "space_group": "C2/m", "property": "electric field gradients and quadrupole couplings", "method": {"name": "r²SCAN", "program": "dft", "known_error": "In our tests on 74 crystals, 83 quadrupole couplings of various elements lay typically 10% from the measured ones, and within 25% four times in five, though small ones can be far off."}, "notes": ["The gradients are for atoms at rest. Vzz is the tensor's principal value of largest size. A coupling is the size of eQVzz/h, for the isotope's tabulated quadrupole moment Q (Stone, IAEA, INDC(NDS)-0833, 2021). A site's number counts its element's sites in the structure's order.", "At Fe, P1, P2, P3 and P4, a coarser mesh of k-points may change the gradient by up to a quarter, or by 0.04 × 10²¹ V/m² where it is small.", "The remaining notes are on the crystal's structure and ground state.", "r²SCAN puts the magnetic metals Cr, Fe and Co too low in energy beside many of their compounds, so one that has been made can seem unstable, most of all where that element is among its competing phases."], "caution": "Some of these results are doubtful; see the notes after them.", "structure": {"cell": {"a": 11.059, "b": 7.8, "c": 7.848, "beta": 134.52}, "sites": [["Fe", "4e", 0.25, 0.25, 0], ["Cu", "4f", 0.25, 0.25, 0.5], ["P", "4i", 0.1385, 0, 0.2792], ["P", "4i", 0.154, 0, 0.0095], ["P", "8j", 0.0133, 0.3588, 0.8683], ["P", "8j", 0.1406, 0.1459, 0.6537]], "relaxed_in": "r²SCAN", "starting_structure": "a calculated one from the Alexandria database"}, "values": {"sites": {"Fe": {"Vzz_1e21_V_per_m2": -2.7, "asymmetry": 0.51}, "Cu": {"Vzz_1e21_V_per_m2": -1.34, "asymmetry": 0.33, "Vzz_axis": "at 85° to its shortest bond (to P)", "isotope": "63Cu", "quadrupole_coupling_size_MHz": 7.15, "highest_NQR_line_MHz": 3.64}, "P1": {"Vzz_1e21_V_per_m2": 1.6, "asymmetry": 0.18}, "P2": {"Vzz_1e21_V_per_m2": -7.92, "asymmetry": 0.79}, "P3": {"Vzz_1e21_V_per_m2": -5.46, "asymmetry": 0.78}, "P4": {"Vzz_1e21_V_per_m2": -5.26, "asymmetry": 0.81}}}, "ground_state": {"method": "r²SCAN", "program": "dft", "energy_above_hull_meV_per_atom": 103, "magnetic_order": "none"}, "notes_on_the_results": {"notes": ["By Löwdin's projections, Cu's d orbitals hold 9.54 electrons, and dxy + dx²−y² − (dxz + dyz)/2 − dz² is −0.06, with z along the axis of Vzz. These counts move charge from anions to cations, so they compare only between sites with like neighbours, and to about 0.03 electron. A positive imbalance makes Vzz more positive, but uneven p orbitals, which aren't counted, often outweigh it.", "Where the asymmetry is near 1, Vzz's sign and axis say little."]}, "run_times": {"this_property": ["r²SCAN single point with electric field gradients, 2 runs (16 atoms): 12 s (420 k-points) and 25 s (768 k-points) on 16 vCPUs.", "r²SCAN single point (16 atoms, 420 k-points): 19 s on 16 vCPUs (AMD EPYC).", "Together these used 15 vCPU-minutes."]}}